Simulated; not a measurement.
{"formula": "KNaZnO2", "space_group": "C2/c", "property": "infrared spectrum", "method": {"name": "r²SCAN, from the harmonic vibrations at Γ and the Born charges", "program": "dft", "known_error": "In our tests of r²SCAN on 200 measured infrared and Raman lines of 41 crystals, half of the frequencies were within 1.6% and nine in ten within 7%, soft ones worst, but no intensity was compared with a measurement."}, "notes": ["By symmetry, the optical modes are 6Ag + 9Bg, seen in Raman spectra alone; and 5Au + 7Bu, seen in infrared spectra alone.", "Only a few kinds of bond are examined in naming a mode's motion, so it may also stretch others.", "The lines are at their harmonic, transverse frequencies. Stability away from Γ wasn't calculated. Intensities are areas, averaged over directions and for a mole of the formula as it's written. A relative one has the largest as 100, and is null where symmetry forbids the line. Brackets give the direction of the field that is absorbed. Only the main shares of the kinetic energy are given.", "The remaining notes are on the crystal's structure and ground state.", "A measured crystal that otherwise matches it is reported with a distortion to a lower symmetry, which the calculated one lacks.", "The gap of an oxide of Zn, Cd, In or tetravalent Sn in r²SCAN is often half the real one."], "structure": {"cell": {"a": 6.986, "b": 9.611, "c": 5.514, "beta": 126.23}, "sites": [["K", "4e", 0, 0.1254, 0.25], ["Na", "4e", 0, 0.7711, 0.25], ["Zn", "4e", 0, 0.4901, 0.25], ["O", "8f", 0.181, 0.3925, 0.1326]], "relaxed_in": "r²SCAN", "starting_structure": "a measured one from the Crystallography Open Database"}, "values": {"infrared_active_lines": 12, "strongest_line_cm-1": 334, "its_intensity_km_per_mol": 603, "total_intensity_km_per_mol": 1734, "highest_polar_longitudinal_frequency_cm-1": 557, "lines": [{"frequency_cm-1": 53, "symmetry": "Bu (⊥ b)", "relative_intensity": 10, "raman_active": false, "kinetic_energy": "K 57%, Zn 17%"}, {"frequency_cm-1": 79, "symmetry": "Bg", "relative_intensity": null, "raman_active": true, "kinetic_energy": "K 72%"}, {"frequency_cm-1": 88, "symmetry": "Ag", "relative_intensity": null, "raman_active": true, "kinetic_energy": "K 65%, Zn 20%"}, {"frequency_cm-1": 90, "symmetry": "Au (∥ b)", "relative_intensity": 11, "raman_active": false, "kinetic_energy": "K 74%"}, {"frequency_cm-1": 107, "symmetry": "Bg", "relative_intensity": null, "raman_active": true, "kinetic_energy": "K 41%, Zn 39%"}, {"frequency_cm-1": 129, "symmetry": "Bg", "relative_intensity": null, "raman_active": true, "kinetic_energy": "O 56%, K 21%, Zn 18%"}, {"frequency_cm-1": 145, "symmetry": "Ag", "relative_intensity": null, "raman_active": true, "kinetic_energy": "Zn 66%, K 29%"}, {"frequency_cm-1": 153, "symmetry": "Bu (⊥ b)", "relative_intensity": 7, "raman_active": false, "kinetic_energy": "K 61%, Na 18%"}, {"frequency_cm-1": 182, "symmetry": "Bg", "relative_intensity": null, "raman_active": true, "kinetic_energy": "K 40%, Zn 33%, O 24%"}, {"frequency_cm-1": 198, "symmetry": "Bu (⊥ b)", "relative_intensity": 0, "raman_active": false, "kinetic_energy": "Na 43%, Zn 36%, K 17%"}, {"frequency_cm-1": 232, "symmetry": "Ag", "relative_intensity": null, "raman_active": true, "kinetic_energy": "O 54%, Na 30%"}, {"frequency_cm-1": 235, "symmetry": "Bg", "relative_intensity": null, "raman_active": true, "kinetic_energy": "Na 66%, K 22%"}, {"frequency_cm-1": 247, "symmetry": "Bu (⊥ b)", "relative_intensity": 0, "raman_active": false, "kinetic_energy": "Na 69%, Zn 16%"}, {"frequency_cm-1": 249, "symmetry": "Bg", "relative_intensity": null, "raman_active": true, "kinetic_energy": "Zn 61%, Na 24%"}, {"frequency_cm-1": 254, "symmetry": "Au (∥ b)", "relative_intensity": 26, "raman_active": false, "kinetic_energy": "O 72%, Zn 27%"}, {"frequency_cm-1": 260, "symmetry": "Bu (⊥ b)", "relative_intensity": 12, "raman_active": false, "kinetic_energy": "O 80%"}, {"frequency_cm-1": 273, "symmetry": "Ag", "relative_intensity": null, "raman_active": true, "kinetic_energy": "Na 58%, O 41%"}, {"frequency_cm-1": 285, "symmetry": "Au (∥ b)", "relative_intensity": 9, "raman_active": false, "kinetic_energy": "Na 81%"}, {"frequency_cm-1": 301, "symmetry": "Bg", "relative_intensity": null, "raman_active": true, "kinetic_energy": "Na 71%, Zn 27%"}, {"frequency_cm-1": 334, "symmetry": "Bu (⊥ b)", "relative_intensity": 100, "raman_active": false, "kinetic_energy": "O 75%, Zn 17%", "motion": "stretches Zn–O"}, {"frequency_cm-1": 361, "symmetry": "Bg", "relative_intensity": null, "raman_active": true, "kinetic_energy": "O 94%", "motion": "stretches Zn–O"}, {"frequency_cm-1": 375, "symmetry": "Ag", "relative_intensity": null, "raman_active": true, "kinetic_energy": "O 95%", "motion": "stretches Zn–O"}, {"frequency_cm-1": 391, "symmetry": "Au (∥ b)", "relative_intensity": 27, "raman_active": false, "kinetic_energy": "O 93%", "motion": "stretches Zn–O"}, {"frequency_cm-1": 448, "symmetry": "Bu (⊥ b)", "relative_intensity": 72, "raman_active": false, "kinetic_energy": "O 80%", "motion": "stretches Zn–O"}, {"frequency_cm-1": 488, "symmetry": "Au (∥ b)", "relative_intensity": 12, "raman_active": false, "kinetic_energy": "O 97%", "motion": "stretches Zn–O"}, {"frequency_cm-1": 530, "symmetry": "Bg", "relative_intensity": null, "raman_active": true, "kinetic_energy": "O 87%", "motion": "stretches Zn–O"}, {"frequency_cm-1": 540, "symmetry": "Ag", "relative_intensity": null, "raman_active": true, "kinetic_energy": "O 100%", "motion": "stretches Zn–O"}]}, "ground_state": {"method": "r²SCAN", "program": "dft", "energy_above_hull_meV_per_atom": 0, "magnetic_order": "none"}, "notes_on_the_results": {"notes": ["The Born charges, as means over directions and each element's atoms, are 1.15 for K, 0.96 for Na, 1.71 for Zn and −1.91 for O. A line's dipole needn't follow from the mean Born charges, since their principal values run from 1.38 to 2.36 for Zn and from −2.18 to −1.47 for O.", "The remaining notes are on the crystal's structure and ground state.", "The crystal's relaxation began in space group P2_1/c with 20 atoms in the primitive cell, and ended within 0.03 Å of the higher symmetry of space group C2/c."]}, "run_times": {"this_property": ["r²SCAN DFPT Γ-point phonons, permittivity and Born charges with their ground state (10 atoms, 90 k-points, further k-points of its own for the field's response): 25 s on 16 vCPUs (AMD EPYC)."]}}